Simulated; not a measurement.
{"formula": "CaTiO3", "space_group": "Cmcm", "property": "surface energy and band edges", "of": {"face": "(0 0 1)", "terminations": ["Ca2O2, with O at 1.58 Å beneath it as cut", "O, with Ti2O2 at 0.34 Å beneath it as cut"]}, "method": {"name": "r²SCAN on a slab, with HSE06 for the band edges that are marked so", "program": "dft", "known_error": "In our tests on ten faces, ionisation energies were on average 0.4 eV off in HSE06 and 0.8 in r²SCAN, and up to 1.1 and 1.7 too low (MgO), and seven faces' affinities 0.3 and 0.4 eV off on average, and up to 0.9 and 1.2; the surface energy is untested."}, "notes": ["The band edges are the crystal's own, and leave out the face's states in the gap, which either side may hold.", "The cut breaks 24.0 Ca–O (2.33 to 2.95 Å) and 6.9 Ti–O (1.95 Å) bonds per nm², for the two new faces together.", "The slab's two sides differ, so its energy and stress are their means, and any pair of numbers is in the order of the terminations.", "The slab is bare and stoichiometric. A learned potential (PET-OMat) chose its cut and starting positions, from which r²SCAN relaxed it, with its middle held. A reconstruction may have been missed.", "The remaining notes are on the crystal's structure and ground state.", "A real form can lie above another if it is made at high pressure or temperature. DFT can also misrank two forms, as r²SCAN puts rutile above anatase, and hcp Co above bcc.", "The gap in r²SCAN is typically 20 to 30% too narrow, by our tests."], "caution": "Some of these results are doubtful; see the notes after them.", "values": {"mean_surface_energy_J_per_m2": 1.25, "ionisation_energy_eV": [4.26, 6.63], "electron_affinity_eV": [1.69, 4.07], "ionisation_energy_hse06_eV": [4.92, 7.26], "electron_affinity_hse06_eV": [1.26, 3.6], "filled_surface_states_above_valence_top_eV": 0.88, "mean_tensile_surface_stress_averaged_over_directions_N_per_m": 0.8, "outer_atoms_move_out_from_slab_middle_A": [{"Ca": -0.22, "O": 0.01}, {"O": 0.03}]}, "structure": {"cell": {"a": 7.599, "b": 7.675, "c": 7.668}, "sites": [["Ca", "4c", 0, 0.0097, 0.25], ["Ca", "4c", 0, 0.5148, 0.25], ["Ti", "8d", 0.25, 0.25, 0], ["O", "8e", 0.2052, 0, 0], ["O", "8f", 0, 0.2919, 0.0438], ["O", "8g", 0.2048, 0.745, 0.25]], "relaxed_in": "r²SCAN", "starting_structure": "a calculated one from the Materials Project", "slab": {"atoms": 60, "thickness_A": 23.0, "surface_cell": {"a": 5.4, "b": 5.4, "gamma": 90.6}}}, "ground_state": {"method": "r²SCAN", "program": "dft", "energy_above_hull_meV_per_atom": 12, "magnetic_order": "none"}, "notes_on_the_results": {"notes": ["Relaxed in a learned potential, the crystal itself gains a little by distorting, which may have lowered this surface energy by up to 0.11 J/m².", "The surface stress isn't converged with thickness: a thinner slab gives 1.0 N/m.", "The remaining notes are on the crystal's structure and ground state.", "The crystal lies 12 meV per atom above another structure of this formula, a measured one (COD 1567488) in space group Pnma."]}, "run_times": {"this_property": ["The learned potential PET-OMat, first guess at the structure, which DFT may not use (20 atoms): 7 s on 4 vCPUs (AMD EPYC).", "The learned potential PET-OMat, screening and relaxations of candidate slabs, 3 runs (at most 128 atoms): from 2.3 min (1 face) to 9.1 min (12 faces) on 16 vCPUs (AMD EPYC), summing to 14 min.", "r²SCAN single point, 9 runs (cell with vacuum): from 17 s (60 atoms, 9 k-points) to 32 s (100 atoms, 9 k-points) on 16 vCPUs (AMD EPYC), summing to 3.6 min.", "r²SCAN single point, 6 runs: from 10 s (20 atoms, 4×4×4 k-mesh) to 41 s (60 atoms, 4 k-points, cell with vacuum) on 4 vCPUs (AMD EPYC), summing to 2.3 min.", "r²SCAN relaxation in a fixed cell, 6 runs (9 k-points, cell with vacuum): from 14 s (40 atoms, 6 steps) to 44 s (100 atoms, 5 steps) on 16 vCPUs (AMD EPYC), summing to 2.8 min.", "r²SCAN single point with band energies, 3 runs (cell with vacuum): from 45 s (60 atoms, 12 k-points, bands at 22 k-points) to 75 s (100 atoms, 9 k-points, bands at 16 k-points) on 16 vCPUs (AMD EPYC), summing to 3.0 min.", "r²SCAN single point with band energies, 2 runs (20 atoms, bands at 1 k-point): 9 s (45 k-points) and 9 s (32 k-points) on 4 vCPUs (AMD EPYC).", "HSE06 single point with band energies (20 atoms, 45 k-points, bands at 2 k-points): 20 s on 16 vCPUs (AMD EPYC).", "HSE06 single point, 3 runs (cell with vacuum): from 4.5 min (40 atoms, 6 k-points) to 9.9 min (60 atoms, 4 k-points) on 16 vCPUs (AMD EPYC), summing to 22 min.", "Together these used 12 vCPU-hours.", "These runs were for 3 cuts of its faces together."]}}